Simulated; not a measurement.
{"formula": "Y6Ir5Pd", "space_group": "Immm", "property": "relaxed structure and formation energy", "method": {"name": "r²SCAN", "program": "our DFT code", "known_error": "On alloys and other crystals with few anions or none in our tests, it missed measured formation enthalpies by 0.05 eV per atom and volumes by 1.5% on average. Its competing phases and elements may have used any of our builds. Put on one zero, their energies agreed within 0.13 meV per atom in nine of ten, but about one magnetic run in fifty ended in another state."}, "notes": ["A learned potential took the relaxation's first steps, and DFT finished it. No distortion of lower symmetry was looked for, except any that an order of spins or orbitals brings, so the crystal may be unstable against one.", "The values with spin–orbit coupling rest on a further run, with no atom moved. All the others leave it out. In our tests on six compounds, our DFT code and VASP differed by 0.01 eV per atom on average in the coupling's effect on the formation energy.", "The hull is built from a list of measured and predicted phases of these elements, in the same method. Most of those were relaxed by a learned potential and then loosely by DFT, which in a few left the potential's cell as it was.", "In our tests the cohesive energies of 22 transition metals missed by 0.4 eV per atom on average, and a compound carries its elements' errors in proportion.", "The states at the Fermi level are averaged over about 0.1 eV.", "A label such as Y1 counts that element's sites, in the structure's order.", "The formation energy is relative to hcp Y (ferromagnetic in r²SCAN, unlike the real metal; the moments lower that metal by about 40 meV per Y atom), fcc Ir and fcc Pd (ferromagnetic in r²SCAN, unlike the real metal; the moments lower that metal by about 10 meV per Pd atom).", "Our list of phases has no other structure of this formula, so none was compared."], "values": {"formation_energy_eV_per_atom": -0.884, "energy_above_hull_meV_per_atom": 0, "cohesive_energy_eV_per_atom": 6.25, "band_gap_eV": 0.0, "states_at_fermi_level_per_eV_per_atom": 0.36, "unenhanced_sommerfeld_coefficient_mJ_per_K2_per_mol_of_atoms": 0.85, "density_g_per_cm3": 11.01, "volume_Å3_per_atom": 20.13, "magnetic_order": "none", "formation_energy_with_spin_orbit_eV_per_atom": -0.86, "band_gap_with_spin_orbit_eV": 0.0, "states_at_fermi_level_with_spin_orbit_per_eV_per_atom": 0.36, "dimensions_of_bonding": 3, "is_polar": false, "nearest_neighbours_Å": {"Y–Ir": 2.95, "Y–Pd": 2.98}, "neighbours": {"Y1": "6 Ir (2 at 2.95, 2 at 2.96 and 2 at 2.97 Å), 2 Pd at 2.98 Å and 6 Y (1 at 3.33, 1 at 3.41 and 4 at 3.47 Å)", "Y2": "7 Ir at 2.95 to 2.98 Å, 1 Pd at 2.99 Å and 6 Y at 3.35 to 3.47 Å", "Ir1": "8 Y (4 at 2.96 and 4 at 2.98 Å), 2 Pd at 3.37 Å and 4 Ir at 3.45 Å", "Ir2": "8 Y (2 at 2.95 and 6 at 2.96 Å) and 6 Ir (2 at 3.37, 2 at 3.45 and 2 at 3.47 Å)", "Ir3": "8 Y (2 at 2.95 and 6 at 2.97 Å), 4 Ir (2 at 3.37 and 2 at 3.47 Å) and 2 Pd at 3.45 Å", "Pd": "8 Y (4 at 2.98 and 4 at 2.99 Å) and 6 Ir (2 at 3.37 and 4 at 3.45 Å)"}, "lowest_mixture_of_other_formulas": [{"formula": "Y4Ir3Pd", "space_group": "P4/mmm", "share_of_atoms": 0.667, "formation_energy_eV_per_atom": -0.892, "structure_is_from": "Alexandria"}, {"formula": "Y4Ir3", "space_group": "R-3m", "share_of_atoms": 0.233, "formation_energy_eV_per_atom": -0.859, "structure_is_from": "Alexandria"}, {"formula": "YIr2", "space_group": "Fd-3m", "share_of_atoms": 0.1, "formation_energy_eV_per_atom": -0.872, "structure_is_from": "the Materials Project"}], "energy_above_that_mixture_meV_per_atom": -2}, "structure": {"cell": {"a": 4.885, "b": 6.745, "c": 14.66}, "sites": [["Y", "4g", 0, 0.2469, 0], ["Y", "8l", 0, 0.2514, 0.3318], ["Ir", "2b", 0, 0.5, 0.5], ["Ir", "4i", 0, 0, 0.1661], ["Ir", "4j", 0.5, 0, 0.3341], ["Pd", "2c", 0.5, 0.5, 0]], "relaxed_in": "r²SCAN", "before_relaxation": {"source": "a guess, made by putting other elements into another crystal's structure, and relaxing or resizing it with learned potentials", "space_group": "Immm", "cell": {"a": 4.876, "b": 6.784, "c": 14.63}, "sites": [["Y", "4g", 0, 0.2467, 0], ["Y", "8l", 0, 0.2516, 0.3316], ["Ir", "2b", 0, 0.5, 0.5], ["Ir", "4i", 0, 0, 0.1653], ["Ir", "4j", 0.5, 0, 0.3337], ["Pd", "2c", 0.5, 0.5, 0]]}}, "notes_on_the_results": {"notes": ["The relaxed crystal is itself among the listed phases, one built by analogy with a form of Y₆Ir₅Pt.", "No lower state came from starting with parallel spins. The first, coarse run had moments, which died in the relaxation."]}, "run_times": {"relaxation_and_ground_state": ["The learned potential PET-MAD, first guess at the structure, which DFT may not use (12 atoms): 14 s on 4 vCPUs (AMD EPYC).", "Our DFT code, r²SCAN single point, 4 runs (12 atoms): from 13 s (144 k-points, light settings) to 25 s (144 k-points, spin-polarised, light settings) on 4 vCPUs (AMD EPYC), summing to 80 s.", "Our DFT code, r²SCAN single point (12 atoms, 432 k-points): 10 s on 16 vCPUs (AMD EPYC).", "Our DFT code, r²SCAN relaxation, 3 runs (12 atoms): from 18 s (432 k-points, 4 steps) to 27 s (160 k-points, spin-polarised, 8 steps) on 16 vCPUs (AMD EPYC), summing to 65 s.", "Our DFT code, r²SCAN single point with band energies (12 atoms, 200 k-points, bands at 171 k-points): 14 s on 16 vCPUs (AMD EPYC).", "Our DFT code, r²SCAN single point with density of states (12 atoms, 72 k-points, 576-point k-mesh for the density of states): 11 s on 16 vCPUs (AMD EPYC).", "Our DFT code, r²SCAN+SOC single point with density of states (12 atoms, 72 k-points, 576-point k-mesh for the density of states): 37 s on 16 vCPUs (AMD EPYC).", "Together these used 43 vCPU-minutes."]}}